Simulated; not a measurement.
{"material": "amorphous Al₆₈Ti₁₉Ba₁₃ oxide", "nominal_atomic_percent": {"Al": 26.88, "Ba": 5.14, "O": 60.47, "Ti": 7.51}, "how_its_cells_were_made": "The learned potential PET-MAD-S 1.6 cooled 6 melts of about 98 atoms (starting temperature 3000 to 3700 K) at 65 to 80 K/ps, with its pressure corrected to DFT's, to 45% of their starting temperature, and then to 300 K in a few ps. VASP, in r²SCAN+rVV10 without spin, then relaxed each glass's atoms and volume at 0 K. Springs kept the hot anions from pairing. So fast a quench leaves more disorder than a real glass has, and the composition may really crystallise or unmix.", "cell": "Number 5 of 6. One cell's values scatter about the glass's.", "atoms_in_the_cell": {"Al": 28, "Ba": 5, "O": 63, "Ti": 8}, "structure": {"method": "A learned potential's quench, last relaxed in r²SCAN+rVV10 by our DFT code.", "cubic_cell_side_angstrom": 11.047, "positions_angstrom": {"Al": [[2.47, 2.77, 6.25], [1.99, 8.48, 4.92], [3.64, 3.89, 8.95], [8.5, 2.39, 10.91], [2.23, 9.84, 2.23], [7.3, 3.07, 4.43], [7.73, 4.7, 1.87], [8.61, 0.72, 2.56], [8.06, 7.57, 2.87], [5.85, 3.29, 0.03], [2.18, 1.15, 9.37], [0.69, 3.19, 10.5], [9.39, 5.22, 4.18], [8.83, 0.95, 8.15], [10.51, 9.44, 3.53], [10.75, 0.14, 9.95], [7.27, 0.02, 10.76], [5.03, 0.15, 8.58], [9.82, 4.72, 9.23], [7.64, 6.74, 10.71], [9.17, 9.28, 0.75], [6.16, 8.79, 1.23], [10.47, 3.12, 2.17], [1.64, 5.98, 8.91], [8.38, 0.38, 5.2], [0.58, 1.08, 6.96], [9.84, 3.24, 6.38], [6.21, 6.46, 8.11]], "Ba": [[0.22, 6.4, 0.98], [4.79, 0.11, 5.05], [5.04, 5.38, 5.22], [9.99, 7.41, 6.99], [3.05, 3.82, 2.27]], "O": [[7.6, 1.4, 3.87], [7.35, 7.77, 7.58], [2.86, 9.53, 3.83], [6.77, 4.18, 3.2], [1.4, 10.49, 9.31], [9.08, 6.15, 9.94], [9.47, 4.59, 2.49], [3.29, 5.58, 9.38], [3.62, 3.69, 7.23], [7.69, 8.53, 0.08], [8.84, 3.77, 5.0], [4.87, 7.72, 0.9], [5.78, 10.44, 0.7], [9.62, 8.44, 2.28], [5.26, 3.36, 9.4], [2.42, 8.86, 6.58], [9.21, 2.05, 1.56], [0.82, 7.43, 9.52], [2.65, 1.58, 4.8], [10.97, 5.5, 4.76], [9.67, 4.55, 7.52], [2.57, 6.82, 4.65], [10.51, 9.61, 10.76], [0.54, 4.83, 9.65], [8.45, 6.65, 4.27], [6.57, 10.57, 9.18], [6.1, 2.93, 5.64], [8.91, 0.7, 10.05], [4.96, 9.8, 7.47], [6.81, 1.69, 10.95], [2.69, 5.98, 0.97], [4.72, 2.3, 1.12], [6.16, 6.49, 9.84], [0.13, 2.25, 3.5], [7.77, 6.42, 1.48], [1.4, 6.06, 7.19], [2.41, 2.93, 9.79], [0.66, 10.53, 2.77], [2.57, 4.13, 4.96], [0.24, 8.45, 4.69], [0.69, 3.72, 1.15], [9.3, 10.69, 3.86], [7.55, 3.92, 0.33], [6.77, 8.69, 2.84], [3.3, 8.46, 9.48], [3.84, 0.52, 9.85], [0.53, 2.79, 6.35], [9.86, 3.23, 10.17], [10.6, 0.93, 8.32], [0.76, 1.39, 10.62], [7.68, 2.32, 8.26], [1.84, 8.76, 0.94], [6.42, 4.9, 7.38], [9.13, 1.5, 6.34], [8.77, 10.18, 7.83], [2.21, 1.33, 7.56], [5.04, 4.78, 0.72], [0.43, 0.1, 5.52], [4.74, 7.03, 7.25], [5.18, 1.39, 7.43], [7.16, 10.37, 5.84], [3.13, 0.21, 1.73], [8.27, 10.69, 1.25]], "Ti": [[1.12, 0.88, 4.09], [1.64, 8.91, 10.18], [6.14, 3.0, 7.59], [4.42, 0.64, 0.62], [1.59, 5.55, 5.45], [7.13, 9.57, 7.54], [3.73, 8.43, 7.7], [4.2, 6.25, 0.08]]}}, "density": {"method": "The volume that VASP's r²SCAN+rVV10 gave after the learned potential's quench.", "known_error": "It was 4% from the measured density (root mean square) in 45 oxide glasses and dense films.", "g_per_cm3": 3.49}, "thermal_conductivity": {"method": "Calculated by the harmonic theory of Allen and Feldman, in r²SCAN+rVV10 without spin, by our plane-wave PAW DFT code. That relaxed the cell's atoms again at its volume, to 0.003 eV/Å, and found its force constants by perturbation theory, at 500 eV and Γ. They were interpolated to 4×4×4 wavevectors, with the long-ranged forces of the Born charges. A mode's diffusivity sums its couplings to the others by the heat flux, and we gave that sum's delta function a Gaussian's standard deviation of 1.3 meV, which is four spacings of the lower half of the modes. The modes have Bose–Einstein statistics, and the structure is frozen at every temperature. Anharmonicity, the long free paths of sound waves, any electrons' heat and a film's interfaces are left out.", "known_error": "It usually reads low, and it failed its check on films. For about 55 bulk oxide glasses at room temperature, it gave a median 0.8 of the measured value, and 0.65 to 1.1 for eight in ten. About a quarter of those were measured as diffusivities, which we multiplied by our own heat capacities. For 19 oxide and nitride films the median was 0.8 too, but that range was 0.5 to 1.6, and it predicted the changes between one laboratory's films no better than assuming none. In–Zn and In–Ga–Zn oxides read 0.45 to 0.75, and no oxide of Hf or Zr could be checked. Other temperatures are nearly unchecked, and the cold values can be much lower still, as Si₃N₄'s was at 100 K.", "at_300_k_w_per_m_k": 0.943, "along_x_y_and_z_at_300_k_w_per_m_k": [0.868, 1.0, 0.958], "by_temperature_w_per_m_k": {"100 K": 0.419, "150 K": 0.616, "200 K": 0.76, "250 K": 0.865, "300 K": 0.943, "400 K": 1.04, "500 K": 1.1, "600 K": 1.14}}, "dielectric_response": {"method": "Perturbation theory in r²SCAN+rVV10 by our DFT code, on a shifted 2×2×2 mesh, with the ions' part from the harmonic modes at Γ. One soft mode can dominate that part in a cell.", "known_error": "These weren't themselves checked against measurements. In 356 oxide cells both constants were a median 2% above those of a method in VASP, whose static constant erred by about 25% against measured oxides. That one was 1.6 to 1.8 times too high for five of nine films with much La or Zr, and only 0.4 to 0.6 of the four highest measured constants, those of Nb₂O₅, SrTa₂O₆, LaLuO₃ and a bismuth borate.", "electronic_dielectric_constant": 3.09, "static_dielectric_constant": 9.64, "mean_born_charges_e": {"Al": 2.8, "Ba": 2.7, "O": -1.94, "Ti": 3.82}}, "run_times": ["r²SCAN+rVV10 relaxation, perturbation theory with a field and Allen–Feldman sums in our DFT code (104 atoms): 603 s on 16 vCPUs (AMD EPYC)."]}